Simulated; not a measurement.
{"film": "amorphous In–Ta oxide (In:Ta = 5:1)", "defect": "one added H", "series": "Added H atoms in amorphous In–Ta oxide (In:Ta = 5:1), from site to site", "method": "Plane-wave PAW DFT in our DFT code, at the one k-point (¼, ¼, ¼) and at the film's own fixed lattice. r²SCAN found the structures, with the middle of a smooth cutoff at 330 eV in the searches and then at 540 eV. HSE06, DD-PBE0 and HISS are single points at those structures, at 510 eV. DD-PBE0 has 1/ε∞ = 0.243 of exact exchange, by the film's calculated ε∞, and HISS is a double range-separated hybrid. An even number of electrons was relaxed without spin, and then tested for a lower magnetic state in r²SCAN, but in the hybrids' single points only at saddles with a narrow gap, and where Ta has about a fifth or more of r²SCAN's highest filled level. \"HSE06, relaxed\" is no single point, but has each structure converged again in HSE06. At each charge DFT relaxed starting structures about the site, and for a full shell that stayed there a learned potential proposed more. The lowest form at the site was taken, which needn't be the lowest in the cell. Where hops were searched, it then settled, step by step, into any lower minimum that it reaches with its electrons kept, either over less than 0.2 eV or, if that minimum is no hop away, by a way no higher than its lowest hop. Values are for the settled form unless they say otherwise. No search was made for single electrons on one or two Ta ions, which r²SCAN may not hold. H was searched throughout one sphere, of radius 3.5 Å about an O, so its forms lie at different places. At +1 it's a hydroxyl. At −1 it was searched as H⁻ on metal, and separately as a hydroxyl beside two electrons that metals trap within 4.2 Å of the H, and a level takes the lower of those in each method unless it says otherwise. That second search mostly began by drawing two metals together as the O between them made way, or by making room for a lone pair on any Sn, Sb or Ge. It had no learned potential, hops or settling, so how fast its form arises is unknown, and charge 0 wasn't started from it. A hop moves an O or H by over 1.5 Å to another site, or changes what an H is bonded to. It keeps any trapped electrons at every minimum and saddle on its way, and in r²SCAN has a barrier back of at least 0.15 eV. Its barrier is r²SCAN's highest saddle over the start, with no zero-point energy or correction for images. Where it has several, those within 0.1 eV of that one were tested too, and some lower ones, as where its prefactor is large. Its rate adds the waiting time over any of them that lengthens the wait by a quarter or more in some method. An untested one may still be the slowest. A rate is along that one way, and counts no time in any minimum but the start. A hop's end may fall further. A single hop may be undone, so these aren't the activation energies of diffusion. Climbing-image nudged elastic bands (NEBs) ran towards the likeliest neighbouring minima. A saddle was sought at each hump, and any that converged was relaxed down both sides, until saddles, or NEBs with no hump, joined the two ends, or a few rounds had run. The lowest hops found are given, with each sort of end in turn. Rates are from harmonic transition-state theory with quantum modes and no thermal expansion, times Skodje and Truhlar's tunnelling factor for a parabolic barrier. A prefactor is one saddle's rate divided by exp(−barrier/kT), so it includes the zero-point energy, which the barrier leaves out. Every method's rate has r²SCAN's prefactor, in which any other mode within 15 cm⁻¹ of zero counts as 15. The modes are the whole cell's, at the lower cutoff. Structures and charges are r²SCAN's. A metal counts as bonded to O and to H within 2.65 and 2.45 Å for In and 2.6 and 2.3 Å for Ta. A bond to O is broken or made if it passes that by 0.15 Å on both sides. Coordinates are in Å from the O, the vacant site, the H or the middle of two H.", "film's_making": "The film is modelled by 6 cubic and periodic cells of 160 atoms, with no surface and no hydrogen of their own. They're fully oxidised (In at +3, Ta at +5), so no cation dopes them, and they have no carriers. A learned potential cooled each from a melt, at 30 K/ps from 1,900 to 700 K, at no pressure. Its cations began mixed at random, and cells so small can't show whether they would separate. r²SCAN relaxed the cells to zero pressure, though a cube keeps a shear stress, mostly of 1 to 2 GPa, and aged them: it put a vacancy (neutral, and +2) or a proton at each O, or a hydride beside each metal atom, relaxed, undid that and relaxed again, and kept forms that were over 0.04 eV lower with no O–O or metal–metal bond. A wider search can still find lower ones. A sputtered or ALD film isn't made so, and its structure may differ.", "known_errors": "A random sample of defects was repeated, across some tens of amorphous oxides of In or Sn with various other cations. At the same structures, 55 r²SCAN barriers differed in VASP by 0.04 eV (root mean square; 5% of their mean). Against the RPA at the same structures, 227 barriers differed by 14% of their mean in r²SCAN, 8% in HSE06, 7% in DD-PBE0 and 18% in HISS (root mean squares). On average r²SCAN's were 7% lower, and HISS's 7% higher. The following tests are of the same methods in amorphous In–Ga–Zn oxides, and not in this film. At 34 sites r²SCAN's search was repeated with twice the effort and another seed. Of their 50 lowest barriers, 37 stayed within 0.05 eV. The rest moved by a median of 24%, and three several-fold, mostly as the defect began in another form. At the full cutoff and with opposite finite differences, 12 hops' r²SCAN prefactors moved by 0.08 of a decade (root mean square; 20%), but the harmonic approximation itself wasn't tested. Converged again in cells eight times as large, in r²SCAN at the lower cutoff, 61 barriers moved by 0.10 eV (root mean square; 12% of their mean), and most where the defect rearranges the film widely. Nine more had saddles whose filled level lay over r²SCAN's conduction edge or within 0.3 eV of it, and at least four of those ionised. Even with their electrons kept at the defect, the nine fell by 25% on average (17% in HSE06 at those structures), and two by over 75%. ", "lab_check": "Nothing that this method gives for defects in this film has been checked against measurements. Against six measured amorphous oxides with Sn or Mg, HSE06's gaps were on average 31% too narrow, and HISS's and DD-PBE0's 12 and 15% off (root mean squares). What follows is of the same method in oxides of In, Ga and Zn alone. We found no measurement of single hops in a film, or of H⁻'s, so only H⁺'s long-range diffusion was tested. For H⁺ in crystalline In₂O₃, HSE06's diffusivity at 450 °C was 6 times the measured one, within our bar of 30 times, but its activation energy was 44% (0.21 eV) too high, which misses our bar of 25%. In amorphous InGaZnO₄, HSE06's diffusivity (a geometric mean of eight cells) was off from four measured ones by a factor of 12 (from the logarithms' root mean square), within the bar of 30, being about 12 times too low at 100 °C and 19 times too high at 400. Its activation energy was 54% (0.44 eV) over the slope through those four, which misses the bar of 25%, and the other methods' were 46 to 68% over. The search was widened after the first comparison, in which HSE06 had a factor of 14 and 61%. The four are from one study, by way of a later paper's figure, of films rich in H whose ratio we took to be 1:1:1, and don't lie on one line: deuterium's slope up to 200 °C is 0.89 eV, and H's from 300 °C is 1.29. In crystalline ZnO, where we set no bar as measured slopes disagree, HSE06's diffusivity at 300 °C was about 85 times two measured ones, which traps may lower. Models of films' anneals and transistors' drift that were built on like calculations have missed their tests against measurements.", "cell": {"atoms": "In50 Ta10 O100", "side_Å": 12.75, "film's_density_g/cm³": 7.25}, "site": "cell 3, site 99, an O that was chosen at random, apart from its cell's others", "charges": [{"charge": "+1", "start": {"hydrogen_is": "a hydroxyl", "hydrogen": [{"nearest_O_Å": 0.978, "next_O_Å": 1.93, "between_those_O_Å": 2.62, "nearest_O's_metals": "In at 2.25 Å (6 O), In at 2.25 Å (6 O), In at 2.43 Å (7 O)", "Bader_charge_e": 0.59}]}, "search": "14 relaxations at neighbouring places, 51 NEBs and 64 saddles", "hops": [{"hop": "the proton moves to another O", "saddles_on_the_way": 1, "H_moves_Å": [1.12], "film's_change": {"furthest_move": "In by 0.24 Å"}, "saddle": {"its_unstable_mode_moves_most": "H", "hydrogen": [{"nearest_O_Å": 1.224, "next_O_Å": 1.22, "between_those_O_Å": 2.37, "nearest_O's_metals": "In at 2.19 Å (6 O), In at 2.20 Å (6 O), In at 2.40 Å (7 O)", "Bader_charge_e": 0.61}], "atoms_within_3.5_Å_of_the_moving_H_xyz": "H 0.00 0.00 0.00; O -0.23 0.89 -0.81; O 0.01 -0.43 1.15; In -0.03 1.75 1.42; In -2.20 0.10 -1.34; O -0.82 -1.64 -1.89; O 1.19 -2.64 -0.32; In 1.22 -2.03 1.84; In -1.91 -1.06 2.14; In 1.49 -1.65 -2.11; O -3.05 -0.45 0.46; O 2.21 1.15 2.05; In 0.33 1.68 -2.78; O -2.21 2.11 1.34; O -0.14 3.49 0.04", "imaginary_wavenumber_cm⁻¹": 1065}, "end": {"hydrogen_is": "a hydroxyl", "hydrogen": [{"nearest_O_Å": 0.976, "next_O_Å": 1.96, "between_those_O_Å": 2.62, "nearest_O's_metals": "In at 2.15 Å (5 O), In at 2.25 Å (7 O), In at 2.31 Å (6 O)", "Bader_charge_e": 0.6}]}, "end_over_the_start_eV": {"r²SCAN": -0.03, "HSE06": -0.05, "DD-PBE0": -0.05, "HISS": -0.08, "HSE06, relaxed": -0.05}, "barrier_eV": {"r²SCAN": 0.24, "HSE06": 0.28, "DD-PBE0": 0.28, "HISS": 0.35, "HSE06, relaxed": 0.27}, "barrier's_range_across_methods": {"eV": 0.11, "percent_of_their_mean": 39}, "zero-point_change_eV": -0.13, "rates": {"100 °C": {"prefactor_THz": 820.0, "log10_of_the_rate_per_second": {"r²SCAN": 11.7, "HSE06": 11.2, "DD-PBE0": 11.2, "HISS": 10.2, "HSE06, relaxed": 11.2}, "range_in_decades": 1.5, "H's_rate_over_D's": 4.8}, "250 °C": {"prefactor_THz": 220.0, "log10_of_the_rate_per_second": {"r²SCAN": 12.1, "HSE06": 11.7, "DD-PBE0": 11.7, "HISS": 11.0, "HSE06, relaxed": 11.7}, "range_in_decades": 1.1, "H's_rate_over_D's": 3.1}, "400 °C": {"prefactor_THz": 110.0, "log10_of_the_rate_per_second": {"HSE06": 12.0, "DD-PBE0": 12.0, "HISS": 11.4, "HSE06, relaxed": 12.0}, "range_in_decades": 0.5, "H's_rate_over_D's": 2.5}}, "notes": ["No rate is given where the highest saddle counted, with its zero-point energy, is under 2kT, or where it would pass kT/h, as the theory then fails."]}, {"hop": "the proton moves to another O", "saddles_on_the_way": 2, "H_moves_Å": [4.17], "film's_change": {"furthest_move": "O by 0.50 Å", "bonds_broken": "2 In–O", "bonds_made": "1 In–O"}, "saddle": {"its_unstable_mode_moves_most": "H", "hydrogen": [{"nearest_O_Å": 1.198, "next_O_Å": 1.25, "between_those_O_Å": 2.37, "nearest_O's_metals": "In at 2.12 Å (5 O), In at 2.20 Å (5 O), In at 2.35 Å (6 O)", "Bader_charge_e": 0.58}], "atoms_within_3.5_Å_of_the_moving_H_xyz": "H 0.00 0.00 0.00; O -0.87 0.73 -0.39; O 0.82 -0.38 0.86; In 0.35 1.63 1.41; In -2.00 -0.56 0.86; O 1.25 -0.03 -2.10; In 2.47 0.23 -0.25; In -0.36 1.26 -2.47; O -1.35 0.83 2.45; O 0.51 -2.88 0.10; In 1.12 -2.22 -1.81; O -1.36 -1.90 2.32; O 2.43 2.05 0.84; In 0.83 -2.40 2.16; O -2.57 -2.09 -0.63", "imaginary_wavenumber_cm⁻¹": 1010}, "end": {"hydrogen_is": "a hydroxyl", "hydrogen": [{"nearest_O_Å": 0.984, "next_O_Å": 1.86, "between_those_O_Å": 2.58, "nearest_O's_metals": "In at 2.16 Å (5 O), In at 2.27 Å (5 O), In at 2.41 Å (6 O)", "Bader_charge_e": 0.58}]}, "end_over_the_start_eV": {"r²SCAN": 1.17, "HSE06": 1.12, "DD-PBE0": 1.13, "HISS": 1.12, "HSE06, relaxed": 1.11}, "barrier_eV": {"r²SCAN": 1.32, "HSE06": 1.28, "DD-PBE0": 1.3, "HISS": 1.32, "HSE06, relaxed": 1.28}, "barrier's_range_across_methods": {"eV": 0.05, "percent_of_their_mean": 4}, "zero-point_change_eV": -0.1, "rates": {"100 °C": {"prefactor_THz": 790.0, "log10_of_the_rate_per_second": {"r²SCAN": -3.0, "HSE06": -2.4, "DD-PBE0": -2.6, "HISS": -2.9, "HSE06, relaxed": -2.4}, "range_in_decades": 0.6, "H's_rate_over_D's": 3.5}, "250 °C": {"prefactor_THz": 310.0, "log10_of_the_rate_per_second": {"r²SCAN": 1.7, "HSE06": 2.1, "DD-PBE0": 2.0, "HISS": 1.8, "HSE06, relaxed": 2.2}, "range_in_decades": 0.5, "H's_rate_over_D's": 2.6}, "400 °C": {"prefactor_THz": 180.0, "log10_of_the_rate_per_second": {"r²SCAN": 4.3, "HSE06": 4.7, "DD-PBE0": 4.6, "HISS": 4.4, "HSE06, relaxed": 4.7}, "range_in_decades": 0.4, "H's_rate_over_D's": 2.2}}}, {"hop": "the proton moves to another O", "saddles_on_the_way": 3, "at_the_highest": "H turns on its O", "H_moves_Å": [4.93], "film's_change": {"furthest_move": "O by 0.47 Å", "bonds_broken": "2 In–O", "bonds_made": "1 In–O"}, "saddle": {"its_unstable_mode_moves_most": "H", "hydrogen": [{"nearest_O_Å": 0.975, "next_O_Å": 2.24, "between_those_O_Å": 2.93, "nearest_O's_metals": "In at 2.18 Å (5 O), In at 2.43 Å (6 O), In at 2.44 Å (6 O)", "Bader_charge_e": 0.55}], "atoms_within_3.5_Å_of_the_moving_H_xyz": "H 0.00 0.00 0.00; O 0.82 0.51 0.14; O -1.82 0.69 -1.10; In -0.55 2.17 -0.18; In 1.26 -1.86 0.47; O -0.69 -2.43 -0.19; O -1.22 1.88 1.89; In -2.50 -1.47 -0.67; O 2.18 -1.21 -1.73; In 2.28 0.73 2.09; O 0.60 0.20 3.17; O -2.46 -1.45 1.57; O 0.59 -2.36 2.37; O 3.11 -0.94 1.01; In -1.79 0.11 2.99", "imaginary_wavenumber_cm⁻¹": 318}, "end": {"hydrogen_is": "a hydroxyl", "hydrogen": [{"nearest_O_Å": 0.979, "next_O_Å": 1.91, "between_those_O_Å": 2.72, "nearest_O's_metals": "In at 2.15 Å (5 O), In at 2.28 Å (6 O), In at 2.50 Å (6 O)", "Bader_charge_e": 0.58}]}, "end_over_the_start_eV": {"r²SCAN": 1.14, "HSE06": 1.13, "DD-PBE0": 1.14, "HISS": 1.15, "HSE06, relaxed": 1.12}, "barrier_eV": {"r²SCAN": 1.61, "HSE06": 1.62, "DD-PBE0": 1.62, "HISS": 1.65, "HSE06, relaxed": 1.61}, "barrier's_range_across_methods": {"eV": 0.04, "percent_of_their_mean": 3}, "zero-point_change_eV": -0.04, "rates": {"100 °C": {"prefactor_THz": 210.0, "log10_of_the_rate_per_second": {"r²SCAN": -7.4, "HSE06": -7.5, "DD-PBE0": -7.6, "HISS": -7.9, "HSE06, relaxed": -7.4}, "range_in_decades": 0.6, "H's_rate_over_D's": 1.3}, "250 °C": {"prefactor_THz": 210.0, "log10_of_the_rate_per_second": {"r²SCAN": -1.2, "HSE06": -1.3, "DD-PBE0": -1.3, "HISS": -1.6, "HSE06, relaxed": -1.2}, "range_in_decades": 0.4, "H's_rate_over_D's": 1.3}, "400 °C": {"prefactor_THz": 210.0, "log10_of_the_rate_per_second": {"r²SCAN": 2.3, "HSE06": 2.2, "DD-PBE0": 2.2, "HISS": 2.0, "HSE06, relaxed": 2.3}, "range_in_decades": 0.3, "H's_rate_over_D's": 1.3}}}]}, {"charge": "−1", "start": {"hydrogen_is": "H on metal", "hydrogen": [{"nearest_O_Å": 2.255, "its_metals": "In at 1.71 Å (5 O)", "Bader_charge_e": -0.34}]}, "search": "41 relaxations at neighbouring places, 17 NEBs and 24 saddles", "ionising": "It can give electrons to the conduction band, as it becomes a hydroxyl. In r²SCAN the lowest such way found has its top 0.99 eV over the start. That is only an upper bound, and has no rate, since the band lies well over its true edge at this k-point.", "hops": [{"hop": "from H on metal to a hydroxyl", "saddles_on_the_way": 1, "H_moves_Å": [1.26], "film's_change": {"furthest_move": "O by 0.67 Å", "move_over_0.5_Å": "1 O", "bonds_broken": "1 In–O", "bonds_made": "1 In–O"}, "saddle": {"its_unstable_mode_moves_most": "H", "hydrogen": [{"nearest_O_Å": 1.366, "next_O_Å": 2.48, "between_those_O_Å": 2.62, "nearest_O's_metals": "In at 2.09 Å (5 O), Ta at 2.10 Å (6 O), Ta at 2.15 Å (6 O)", "its_metals": "In at 1.84 Å (4 O)", "Bader_charge_e": 0.1}], "atoms_within_3.5_Å_of_the_moving_H_xyz": "H 0.00 0.00 0.00; O -0.49 -0.09 1.27; In 0.38 0.24 -1.79; O 0.70 2.21 0.88; Ta -2.54 -0.29 0.87; In 1.05 -1.15 2.21; O -2.13 -1.80 -0.28; Ta -0.38 1.74 2.38; O 2.72 -0.21 1.24; O -2.16 1.65 1.52; O -0.74 2.22 -2.10; O 1.29 -2.81 1.10; O -3.21 0.53 -0.76; O 1.84 -1.49 -2.36; In 2.87 1.76 0.34", "imaginary_wavenumber_cm⁻¹": 841}, "end": {"hydrogen_is": "a hydroxyl", "hydrogen": [{"nearest_O_Å": 1.006, "next_O_Å": 2.33, "between_those_O_Å": 2.62, "nearest_O's_metals": "In at 2.14 Å (5 O), Ta at 2.19 Å (6 O), Ta at 2.24 Å (6 O)", "Bader_charge_e": 0.5}], "trapped_electrons": {"of_the_highest_filled_level": "In with 4 O has 27% (and gains 0.92 e)"}}, "end_over_the_start_eV": {"r²SCAN": 0.01, "HSE06": 0.02, "DD-PBE0": 0.03, "HISS": 0.26, "HSE06, relaxed": 0.0}, "barrier_eV": {"r²SCAN": 0.31, "HSE06": 0.37, "DD-PBE0": 0.37, "HISS": 0.56, "HSE06, relaxed": 0.36}, "barrier's_range_across_methods": {"eV": 0.25, "percent_of_their_mean": 62}, "zero-point_change_eV": -0.08, "rates": {"100 °C": {"prefactor_THz": 92.0, "log10_of_the_rate_per_second": {"r²SCAN": 9.7, "HSE06": 9.0, "DD-PBE0": 8.9, "HISS": 6.4, "HSE06, relaxed": 9.1}, "range_in_decades": 3.3, "H's_rate_over_D's": 2.3}, "250 °C": {"prefactor_THz": 45.0, "log10_of_the_rate_per_second": {"r²SCAN": 10.6, "HSE06": 10.1, "DD-PBE0": 10.0, "HISS": 8.3, "HSE06, relaxed": 10.2}, "range_in_decades": 2.4, "H's_rate_over_D's": 1.8}, "400 °C": {"prefactor_THz": 32.0, "log10_of_the_rate_per_second": {"r²SCAN": 11.2, "HSE06": 10.7, "DD-PBE0": 10.7, "HISS": 9.3, "HSE06, relaxed": 10.8}, "range_in_decades": 1.8, "H's_rate_over_D's": 1.6}}, "notes": ["At the end, in r²SCAN, the highest filled level lies over the conduction edge or within 0.3 eV of it, so in a larger cell the band may take its electrons."]}, {"hop": "H moves among the metals", "saddles_on_the_way": 2, "H_moves_Å": [1.97], "film's_change": {"furthest_move": "O by 1.17 Å", "move_over_0.5_Å": "5 O and 2 In", "bonds_broken": "7 In–O and 1 Ta–O", "bonds_made": "6 In–O and 1 Ta–O"}, "saddle": {"its_unstable_mode_moves_most": "O", "hydrogen": [{"nearest_O_Å": 2.532, "its_metals": "In at 1.75 Å (5 O), In at 2.02 Å (5 O)", "Bader_charge_e": -0.41}], "moving_O's_metals": "Ta at 2.05 Å (6 O), In at 2.09 Å (5 O), Ta at 2.39 Å (6 O), In at 2.50 Å (5 O)", "atoms_within_3.5_Å_of_the_moving_O_xyz": "O 0.00 0.00 0.00; Ta -2.02 -0.35 -0.01; In 1.37 -1.04 1.19; Ta 0.00 1.81 1.56; O -1.79 1.59 0.70; In 1.05 0.41 -2.24; O 1.05 2.31 0.03; O -1.34 -1.64 1.49; H -0.34 -0.60 -2.58; O 1.71 0.87 2.09; O -1.83 -1.97 -1.06; O -0.59 0.55 2.97; O 3.07 -0.35 0.14; O -2.77 0.43 -1.65; O 1.66 -2.85 0.32", "imaginary_wavenumber_cm⁻¹": 72}, "end": {"hydrogen_is": "H on metal", "hydrogen": [{"nearest_O_Å": 2.419, "its_metals": "In at 1.85 Å (5 O), In at 1.93 Å (5 O)", "Bader_charge_e": -0.45}]}, "end_over_the_start_eV": {"r²SCAN": 0.48, "HSE06": 0.67, "DD-PBE0": 0.66, "HISS": 0.85, "HSE06, relaxed": 0.69}, "barrier_eV": {"r²SCAN": 0.64, "HSE06": 0.77, "DD-PBE0": 0.77, "HISS": 0.92, "HSE06, relaxed": 0.78}, "barrier's_range_across_methods": {"eV": 0.29, "percent_of_their_mean": 37}, "zero-point_change_eV": -0.03, "rates": {"100 °C": {"prefactor_THz": 1.4, "log10_of_the_rate_per_second": {"r²SCAN": 3.6, "HSE06": 1.8, "DD-PBE0": 1.8, "HISS": -0.3, "HSE06, relaxed": 1.6}, "range_in_decades": 3.9, "H's_rate_over_D's": 1.0}, "250 °C": {"prefactor_THz": 1.2, "log10_of_the_rate_per_second": {"r²SCAN": 6.0, "HSE06": 4.7, "DD-PBE0": 4.7, "HISS": 3.2, "HSE06, relaxed": 4.6}, "range_in_decades": 2.8, "H's_rate_over_D's": 1.0}, "400 °C": {"prefactor_THz": 1.2, "log10_of_the_rate_per_second": {"r²SCAN": 7.3, "HSE06": 6.3, "DD-PBE0": 6.3, "HISS": 5.1, "HSE06, relaxed": 6.2}, "range_in_decades": 2.2, "H's_rate_over_D's": 1.0}}}]}], "note_on_the_runs": "A run of rough relaxations has up to four, with the time of all and the steps of the longest.", "run_times": ["rough r²SCAN relaxations of a search, in our DFT code, 16 runs (161 atoms): 200 to 2,549 s each on 4 vCPUs (AMD EPYC, Intel Xeon).", "rough r²SCAN bands, with their saddles and descents, in our DFT code, 68 runs (161 atoms): 184 to 10,586 s each on 4 vCPUs (AMD EPYC, AMD EPYC 9755, Intel Xeon).", "r²SCAN saddle search and single point, in our DFT code, 6 runs (161 atoms): 282 to 938 s each on 8 vCPUs (AMD EPYC, AMD EPYC 9755, Intel Xeon).", "single points in HSE06, DD-PBE0, HISS, with the search for lower states, in our DFT code, 10 runs (161 atoms): 45 to 73 s each on one H100.", "HSE06 saddle search and single point, in our DFT code, 5 runs (161 atoms): 32 to 46 s each on one H100.", "r²SCAN relaxation and single point, in our DFT code, 5 runs (161 atoms): 199 to 752 s each on 8 vCPUs (AMD EPYC, AMD EPYC 9755, Intel Xeon).", "HSE06 relaxation and single point, in our DFT code, 5 runs (161 atoms): 26 to 31 s each on one H100.", "the whole cell's rough r²SCAN force constants, by finite differences, in our DFT code, 7 runs (161 atoms): 182 to 222 s each on one H100."]}